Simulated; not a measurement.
{"formula": "Y4ZrSi3", "space_group": "P-31m", "property": "magnetic moments under pressure", "method": {"name": "r²SCAN, from cells of slightly less and more volume with the shape and atoms relaxed, at 0 K", "program": "dft", "known_error": "In our tests of r²SCAN on three strongly magnetic metals, the net moment's fall with pressure was within 12% of the measured one in two of them, but three times too small in YFe₂, and in 29 crystals whose d ln m/d ln V was 1 or more, another meta-GGA found no magnetic order in half, and typically differed by a factor of two in the rest."}, "caution": "The crystal's structure or ground state is in some doubt; see the notes after the results.", "values": {"log_moment_slope_with_log_volume": null, "hydrostatic_bulk_modulus_GPa": 82.8}, "structure": {"cell": {"a": 8.347, "c": 6.223}, "sites": [["Y", "2c", "1/3", "2/3", 0], ["Y", "6k", 0.2455, 0, 0.2564], ["Zr", "2d", "1/3", "2/3", 0.5], ["Si", "6k", 0.3987, 0, 0.724]], "relaxed_in": "r²SCAN", "starting_structure": "a calculated one from the Materials Project"}, "ground_state": {"method": "r²SCAN", "program": "dft", "energy_above_hull_meV_per_atom": 38, "magnetic_order": "ferromagnetic", "kind_of_order_is_decided_in_this_method": false}, "notes_on_the_results": {"notes": ["With 2% less and more volume (steps of 0.02 in ln V), and the shape and atoms relaxed, in the same magnetic order, the pressure changes by +1.72 and −1.59 GPa, which is a bulk modulus of 82.8 GPa. Each 1% of volume changes a by 0.28% and c by 0.44%.", "The moments are too weak for a slope, at 0.028 μB per atom. From the squeezed cell to the stretched one, the integral of the spin density's size is 0.029, 0.028 and 0.029 μB per atom.", "The remaining notes are on the crystal's structure and ground state.", "DFT often gives a metal weak moments that the real one lacks, so this one's may not be real."]}, "run_times": {"this_property": ["r²SCAN relaxation in a fixed cell, 6 runs (16 atoms, 288 k-points, spin-polarised): from 38 s to 90 s (both of those: 3 steps) on 16 vCPUs, summing to 5.5 min."]}}